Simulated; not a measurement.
{"formula": "Mn2Ni3Si", "space_group": "P6_3/mmc", "property": "relaxed structure and formation energy", "method": {"name": "r²SCAN", "program": "dft", "known_error": "On magnetic metals in our tests, it missed measured formation enthalpies by 0.08 eV per atom and volumes by 2% on average. Its competing phases and elements may have used any of our builds. Put on one zero, their energies agreed within 0.13 meV per atom in nine of ten, but about one magnetic run in fifty ended in another state."}, "notes": ["A learned potential took the relaxation's first steps, and DFT finished it. No distortion of lower symmetry was looked for, except any that an order of spins or orbitals brings, so the crystal may be unstable against one.", "The hull is built from a list of measured and predicted phases of these elements, in the same method. Most of those were relaxed by a learned potential and then loosely by DFT, which in a few left the potential's cell as it was.", "In our tests the cohesive energies of 22 transition metals missed by 0.4 eV per atom on average, and a compound carries its elements' errors in proportion.", "The states at the Fermi level are averaged over about 0.1 eV.", "The formation energy is relative to antiferromagnetic δ-Mn (lower in r²SCAN than its usual form), ferromagnetic fcc Ni and diamond Si.", "Our list of phases has no other structure of this formula, so none was compared.", "r²SCAN can give a metal moments that are too large, or that the real one lacks, and can choose the wrong order.", "r²SCAN's large moments on Mn made several metals' volumes over 5% too large in our tests."], "structure": {"cell": {"a": 4.761, "c": 7.286}, "sites": [["Mn", "4f", "1/3", "2/3", 0.0655], ["Ni", "6h", 0.8298, 0.6596, 0.25], ["Si", "2a", 0, 0, 0]], "relaxed_in": "r²SCAN", "before_relaxation": {"source": "a calculated one from the Alexandria database", "space_group": "P6_3/mmc", "cell": {"a": 4.774, "c": 7.353}, "sites": [["Mn", "4f", "1/3", "2/3", 0.0616], ["Ni", "6h", 0.8302, 0.6604, 0.25], ["Si", "2a", 0, 0, 0]]}}, "values": {"formation_energy_eV_per_atom": -0.438, "energy_above_hull_meV_per_atom": 3, "cohesive_energy_eV_per_atom": 4.62, "band_gap_eV": 0.0, "states_at_fermi_level_per_eV_per_atom": 0.55, "unenhanced_sommerfeld_coefficient_mJ_per_K2_per_mol_of_atoms": 1.29, "density_g_per_cm3": 7.29, "volume_Å3_per_atom": 11.92, "magnetic_order": "antiferromagnetic", "kind_of_order_is_decided_in_this_method": true, "net_moment_μB_per_formula_unit": 0.0, "dimensions_of_bonding": 3, "is_polar": false, "nearest_neighbours_Å": {"Ni–Si": 2.3, "Mn–Ni": 2.66}, "neighbours": {"Mn": "9 Ni (3 at 2.66 and 6 at 2.73 Å), 4 Mn (1 at 2.69 and 3 at 2.91 Å) and 3 Si at 2.79 Å", "Ni": "2 Si at 2.30 Å, 4 Ni (2 at 2.33 and 2 at 2.43 Å) and 6 Mn (2 at 2.66 and 4 at 2.73 Å) [icosahedron]", "Si": "6 Ni at 2.30 Å and 6 Mn at 2.79 Å [icosahedron]"}, "shortest_distances_of_other_pairs_Å": {"Si–Si": 3.64}, "lowest_mixture_of_other_formulas": [{"formula": "Mn6Ni16Si7", "space_group": "Fm-3m", "share_of_atoms": 0.569, "formation_energy_eV_per_atom": -0.518, "structure_is_from": "the Materials Project"}, {"formula": "MnNi", "space_group": "Pm-3m", "share_of_atoms": 0.255, "formation_energy_eV_per_atom": -0.292, "structure_is_from": "the Materials Project"}, {"formula": "Mn3Ni2Si", "space_group": "Fd-3m", "share_of_atoms": 0.176, "formation_energy_eV_per_atom": -0.409, "structure_is_from": "the Materials Project"}], "energy_above_that_mixture_meV_per_atom": 3}, "notes_on_the_results": {"notes": ["The relaxed crystal is itself among the listed phases, one from Alexandria."]}, "run_times": {"relaxation_and_ground_state": ["The learned potential PET-OMat, first guess at the structure, which DFT may not use (12 atoms): 9 s on 4 vCPUs (AMD EPYC).", "r²SCAN single point, 7 runs (12 atoms, spin-polarised): from 11 s (100 k-points) to 28 s (384 k-points, light settings) on 4 vCPUs (AMD EPYC), summing to 2.5 min.", "r²SCAN single point, 6 runs (spin-polarised): from 13 s (12 atoms, 847 k-points) to 33 s (24 atoms, 192 k-points, light settings) on 16 vCPUs, summing to 1.9 min.", "r²SCAN relaxation, 4 runs (spin-polarised): from 10 s (12 atoms, 320 k-points, 6 steps) to 32 s (24 atoms, 144 k-points, 5 steps) on 16 vCPUs (AMD EPYC), summing to 77 s.", "r²SCAN single point with band energies (12 atoms, 847 k-points, bands at 138 k-points, spin-polarised): 29 s on 16 vCPUs (AMD EPYC).", "Together these used 70 vCPU-minutes."]}}